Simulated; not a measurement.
{"formula": "MgPt(BO3)2", "space_group": "R-3", "property": "electric field gradients and quadrupole couplings", "method": {"name": "r²SCAN", "program": "dft", "known_error": "In our tests on 74 crystals, 83 quadrupole couplings of various elements lay typically 10% from the measured ones, and within 25% four times in five, though small ones can be far off."}, "notes": ["The gradients are for atoms at rest. Vzz is the tensor's principal value of largest size. A coupling is the size of eQVzz/h, for the isotope's tabulated quadrupole moment Q (Stone, IAEA, INDC(NDS)-0833, 2021).", "Spin–orbit coupling is left out, which can move the gradients at and beside Pt. In our tests it moved some heavy elements' by next to nothing, and Bi's in Bi₂Se₃ by over half.", "The remaining notes are on the crystal's structure and ground state.", "In our tests on compounds of Rh, Ir, Pd, Pt or Au with oxygen or a halogen, the gap in r²SCAN was typically 30 to 50% narrower than HSE06's, which may itself be too wide."], "caution": "Some of these results are doubtful; see the notes after them.", "values": {"sites": {"Mg": {"Vzz_1e21_V_per_m2": -0.72, "asymmetry": 0.0, "isotope": "25Mg", "quadrupole_coupling_size_MHz": 3.46, "highest_NQR_line_MHz": 1.04}, "Pt": {"Vzz_1e21_V_per_m2": null}, "B": {"Vzz_1e21_V_per_m2": 2.77, "asymmetry": 0.0, "Vzz_axis": "along c", "isotope": "11B", "quadrupole_coupling_size_MHz": 2.71, "highest_NQR_line_MHz": 1.36}, "O": {"Vzz_1e21_V_per_m2": 10.9, "asymmetry": 0.93, "isotope": "17O", "quadrupole_coupling_size_MHz": 6.75, "highest_NQR_line_MHz": 1.81}}}, "structure": {"cell": {"a": 4.661, "c": 14.709}, "sites": [["Mg", "3a", 0, 0, 0], ["Pt", "3b", 0, 0, 0.5], ["B", "6c", 0, 0, 0.2441], ["O", "18f", 0.0046, 0.2971, 0.2469]], "relaxed_in": "r²SCAN", "starting_structure": "a calculated one, made by putting other elements into a structure from the Materials Project or the Crystallography Open Database and relaxing it with the learned potential PET-OMat"}, "ground_state": {"method": "r²SCAN", "program": "dft", "energy_above_hull_meV_per_atom": 1, "magnetic_order": "none"}, "notes_on_the_results": {"notes": ["In 10²¹ V/m², Vzz comes out as −1.8 (asymmetry 0.00) at Pt. That isn't given as a value, since it's what is left of large parts that cancel, on which our codes have disagreed.", "By Löwdin's projections, B's p orbital along the axis of Vzz holds 0.51 electrons, and the two across it 0.64 each on average. These counts move charge from anions to cations, so they compare only between sites with like neighbours, and to about 0.03 electron. In our tests an imbalance of under 0.2 electron followed the gradient poorly.", "Where the asymmetry is near 1, Vzz's sign and axis say little."]}, "run_times": {"this_property": ["r²SCAN single point with electric field gradients (10 atoms, 448 k-points): 8 s on 4 vCPUs (AMD EPYC).", "r²SCAN single point (10 atoms, 448 k-points): 11 s on 4 vCPUs (AMD EPYC).", "Together these used 76 vCPU-seconds."]}}